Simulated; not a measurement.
{"formula": "C16H12N2O6Zn", "space_group": "P-1", "property": "band gap under pressure", "method": {"name": "r²SCAN+rVV10, from cells of slightly less and more volume with the shape and atoms relaxed, at 0 K", "program": "dft", "known_error": "In our tests of r²SCAN on nine mostly stiff crystals without moments, the gap's dE/d ln V was on average 1.0 eV from the measured one and its dE/dP 7 meV per GPa, though a soft crystal's error per GPa can be many times that."}, "notes": ["Its molecules, chains or layers are only weakly bound to one another, so the modulus, and any slope per GPa, is rough.", "The remaining notes are on the crystal's structure and ground state.", "The gap in r²SCAN+rVV10 is typically 20 to 30% too narrow, by our tests."], "structure": {"cell": {"a": 7.927, "b": 7.726, "c": 13.047, "alpha": 101.8, "beta": 102.77, "gamma": 97.38}, "sites": [["N", "2i", 0.0452, 0.4791, 0.2783], ["N", "2i", 0.2153, 0.2881, 0.153], ["H", "2i", -0.0385, 0.3789, 0.5723], ["H", "2i", 0.0231, 0.1136, 0.8432], ["H", "2i", 0.2546, 0.767, 0.1364], ["H", "2i", 0.264, 0.3201, 0.6356], ["H", "2i", 0.2679, 0.9717, 0.7323], ["H", "2i", 0.32, 0.0706, 0.9316], ["H", "2i", 0.4192, 0.6131, 0.0181], ["H", "2i", 0.4247, 0.4392, 0.8286], ["H", "2i", 0.4322, 0.1783, 0.1328], ["H", "2i", 0.4502, 0.084, 0.7334], ["H", "2i", 0.4295, 0.6615, 0.5755], ["H", "2i", 0.4473, 0.7965, 0.6891], ["Zn", "2i", 0.2819, 0.3841, 0.3213], ["C", "2i", -0.0225, 0.2542, 0.9933], ["C", "2i", 0.0187, 0.0386, 0.4671], ["C", "2i", 0.0379, 0.5853, 0.827], ["C", "2i", 0.0346, 0.4279, 0.6565], ["C", "2i", 0.0642, 0.1315, 0.3878], ["C", "2i", 0.055, 0.3165, 0.1055], ["C", "2i", 0.0765, 0.1646, 0.9298], ["C", "2i", 0.196, 0.7177, 0.0501], ["C", "2i", 0.2091, 0.5593, 0.8715], ["C", "2i", 0.204, 0.3944, 0.6928], ["C", "2i", 0.2864, 0.6308, 0.9847], ["C", "2i", 0.2412, 0.1394, 0.979], ["C", "2i", 0.2917, 0.4611, 0.8002], ["C", "2i", 0.3056, 0.2015, 0.0914], ["C", "2i", 0.426, 0.7497, 0.3957], ["C", "2i", 0.4793, 0.9263, 0.4696], ["O", "2i", 0.035, 0.9083, 0.7053], ["O", "2i", 0.2054, 0.2476, 0.4224], ["O", "2i", 0.3798, 0.6204, 0.4364], ["O", "2i", 0.3959, 0.9818, 0.7561], ["O", "2i", 0.4264, 0.7335, 0.2987], ["O", "2i", 0.4738, 0.6795, 0.6543]], "relaxed_in": "r²SCAN+rVV10", "starting_structure": "a measured one from the Crystallography Open Database"}, "values": {"gap_slope_with_pressure_meV_per_GPa": 56.8, "gap_slope_with_log_volume_eV": -1.11, "least_direct_gap_slope_with_log_volume_eV": -1.24, "hydrostatic_bulk_modulus_GPa": 19.5}, "ground_state": {"method": "r²SCAN+rVV10", "program": "dft", "energy_above_hull_meV_per_atom": 225, "band_gap_eV": 2.92, "magnetic_order": "none"}, "notes_on_the_results": {"notes": ["With 2% less and more volume (steps of 0.02 in ln V), and the shape and atoms relaxed, the pressure changes by +0.42 and −0.36 GPa, which is a bulk modulus of 19.5 GPa. Each 1% of volume changes a by 0.48%, b by 0.50% and c by 0.16%, and the angles too.", "The r²SCAN+rVV10 gap changes by +20 meV when squeezed and by −25 meV when stretched, so dE/d ln V is −1.11 eV and dE/dP is 56.8 meV per GPa.", "The least direct gap changes by +23 meV when squeezed and by −27 meV when stretched, so its dE/d ln V is −1.24 eV and its dE/dP is 63.6 meV per GPa."]}, "run_times": {"this_property": ["r²SCAN+rVV10 relaxation in a fixed cell, 11 runs (74 atoms, 64 k-points): from 24 s (1 step) to 2.2 min (8 steps) on 16 vCPUs, summing to 15 min.", "r²SCAN+rVV10 single point with band energies, 3 runs (74 atoms, 18 k-points, bands at 49 k-points): 18 to 23 s each on 16 vCPUs (AMD EPYC), summing to 60 s.", "Together these used 4.3 vCPU-hours."]}}